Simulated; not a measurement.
{"formula": "Na3AlP2", "space_group": "Ibam", "property": "Bader charges", "method": {"name": "r²SCAN, with Bader's analysis of the density", "program": "our DFT code", "known_error": "In our tests on over 100 crystals, our DFT code's and VASP's mean charges of an element differed by 0.01 e in the median, and by about 0.3 e at most, in perchlorates, where our DFT code's match a calculation with all the electrons."}, "notes": ["A Bader charge is not an oxidation state: in a salt it's usually smaller, and in an alloy it also counts how the atoms share the space.", "Our own script averages the atoms' charges, and gives any maximum of the density on a bond between two like atoms of a non-metal or metalloid to those atoms.", "The remaining notes are on the crystal's structure and ground state.", "The gap in r²SCAN is typically 20 to 30% too narrow, by our tests."], "structure": {"cell": {"a": 6.758, "b": 13.198, "c": 6.003}, "sites": [["Na", "4a", 0, 0, 0.25], ["Na", "8j", 0.1881, 0.3091, 0], ["Al", "4b", 0.5, 0, 0.25], ["P", "8j", 0.1975, 0.6013, 0]], "relaxed_in": "r²SCAN", "starting_structure": "a measured one from the Crystallography Open Database"}, "values": {"mean_charges_e": {"Na": 0.82, "Al": 2.12, "P": -2.29}, "mean_basin_volumes_Å3": {"Na": 10.8, "Al": 6.5, "P": 47.5}}, "ground_state": {"method": "r²SCAN", "program": "our DFT code", "energy_above_hull_meV_per_atom": 0, "magnetic_order": "none"}, "run_times": {"this_property": ["Our DFT code, r²SCAN single point with Bader charges (12 atoms, 147 k-points): 9 s on 4 vCPUs (AMD EPYC)."]}}